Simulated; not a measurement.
{"formula": "Zr5FeBi3", "space_group": "P-62m", "property": "altermagnetism and spin splitting", "method": {"name": "r²SCAN", "program": "dft", "known_error": "Its classing of a given order agreed with a second analysis for all 137 antiferromagnets in our tests, so it is as sure as the calculated order and structure."}, "notes": ["These values belong to the calculated collinear order, which may well not be the real one, and another order would have others.", "In the calculated order, spins are opposed in all of the Fe–Fe pairs at 2.65 Å and in none at 3.23 Å. The real crystal's pattern can be another.", "The values leave out spin–orbit coupling.", "The remaining notes are on the crystal's structure and ground state.", "r²SCAN puts the magnetic metals Cr, Fe and Co too low in energy beside many of their compounds, so one that has been made can seem unstable, most of all where that element is among its competing phases.", "r²SCAN can give a metal moments that are too large, or that the real one lacks, and can choose the wrong order."], "values": {"is_altermagnet": false, "largest_spin_moment_within_a_sphere_μB": 2.39, "best_other_order_less_best_altermagnet_meV_per_magnetic_atom": -42}, "structure": {"cell": {"a": 8.827, "c": 5.878}, "sites": [["Zr", "3f", 0.2423, 0, 0], ["Zr", "3g", 0.7287, 0, 0.5], ["Zr", "4h", "1/3", "2/3", 0.2527], ["Fe", "2e", 0, 0, 0.2748], ["Bi", "3f", 0.6053, 0, 0], ["Bi", "3g", 0.3776, 0, 0.5]], "relaxed_in": "r²SCAN", "starting_structure": "a guess, made by putting other elements into another crystal's structure, and relaxing or resizing it with learned potentials"}, "ground_state": {"method": "r²SCAN", "program": "dft", "energy_above_hull_meV_per_atom": 3, "magnetic_order": "antiferromagnetic"}, "notes_on_the_results": {"notes": ["It isn't an altermagnet, since a translation takes one spin's atoms to the other's, which makes the two spins' bands the same at every k-point. Of the orders that were searched, the best altermagnet lies 42 meV per Fe higher. That compares the best order of each sort on the structure and k-points of the search's rougher runs, and so leaves out what each gains by relaxing.", "The remaining notes are on the crystal's structure and ground state.", "The crystal's relaxation began in space group P6_3/mcm with 18 atoms in the primitive cell, and didn't keep that symmetry.", "Against the structure on which the magnetic orders were first compared, the lowest one's relaxation shifts atoms by up to 0.15 Å."]}}